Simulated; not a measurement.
{"formula": "Ag2SeO4", "space_group": "Fddd", "property": "refractive index and optical absorption", "method": {"name": "r²SCAN by independent particles, moved to HSE06's gap, without excitons, local fields, phonons or spin–orbit coupling", "program": "dft", "known_error": "In our tests on 54 crystals with direct gaps over 1.2 eV, it missed the refractive index measured below the gap by 3% on average, while Abbe numbers were about a quarter too high, and absorption near the edge was often only half the measured."}, "notes": ["The onsets share the error of HSE06's gap. In our tests on 80 compounds of Cu or Ag, HSE06 missed the measured gap by 0.35 eV on average, and was usually too narrow.", "The remaining notes are on the crystal's structure and ground state.", "r²SCAN puts Cu's and Ag's filled d levels too high, so such a compound's gap is typically 0.8 to 1.5 eV too narrow, and can close."], "caution": "Some of these results are doubtful; see the notes after them.", "structure": {"origin_choice": 2, "cell": {"a": 5.819, "b": 11.057, "c": 12.827}, "sites": [["Ag", "16f", 0.125, 0.4271, 0.125], ["Se", "8a", 0.125, 0.125, 0.125], ["O", "32h", 0.0347, 0.2856, 0.4491]], "relaxed_in": "r²SCAN", "starting_structure": "a measured one from the Crystallography Open Database"}, "values": {"refractive_index_at_long_wavelengths": 1.93, "electronic_permittivity": 3.71, "refractive_index_at_589_nm": 1.99, "refractive_index_at_589_nm_by_polarisation": {"along a": 1.99, "along b": 1.97, "along c": 2.0}, "birefringence_at_long_wavelengths": 0.021, "birefringence_at_589_nm": 0.025, "abbe_number": null, "onset_of_direct_absorption_at_1_per_μm_eV": 2.78, "onset_above_band_gap_eV": 0.59, "onset_of_direct_absorption_at_10_per_μm_eV": 4.41, "direct_absorption_at_589_nm_per_μm": 0, "efficiency_of_an_ideal_solar_cell_0.5_μm_thick_by_direct_absorption_percent": 6.9}, "ground_state": {"method": "r²SCAN", "program": "dft", "energy_above_hull_meV_per_atom": 0, "magnetic_order": "none"}, "notes_on_the_results": {"notes": ["Every transition is moved up by 1.30 eV, which makes the least direct gap 2.41 eV, as in HSE06. The band gap in HSE06 is 2.19 eV, and without phonons nothing is absorbed between the two.", "The transition across r²SCAN's least direct gap, at Γ, is forbidden or nearly so: its Kane energy 2|p|²/m is under 0.01 eV. The first transition at that point whose mean Kane energy is 1 eV or more lies 2.79 eV higher.", "Direct absorption that is under 1 per μm, but can still matter in a thick piece, begins at the least direct gap of 2.41 eV.", "Some polarisation reaches 1 per μm at 2.75 eV, and at 2.84 eV all of them do, a spread of 0.09 eV. By axis, it is first reached at 2.75 eV along a, 2.84 eV along b and 2.76 eV along c.", "The mean index rises by 0.0679 from 656 to 486 nm, for an Abbe number of 14.5, which doesn't count, since the crystal absorbs at or near those wavelengths.", "Sunlight (AM1.5G) offers 10.7 mA/cm² above the band gap of 2.19 eV, of which a film 500 nm thick on a mirror, with no reflection at its front, absorbs 4.0. With only the radiative loss of a perfect absorber with that gap, a film's efficiency would be 6.9%. That is as uncertain as the absorption near the edge.", "The shift exceeds the gap that it corrects, so the strength of the absorption near the edge is uncertain.", "The remaining notes are on the crystal's structure and ground state.", "Its cell's b ends 6% longer than in the measured structure from which it began, which is beyond the usual error."]}, "run_times": {"this_property": ["HSE06 single point with band energies (14 atoms, 5×5×5 k-mesh, bands at 2 k-points): 2.2 min on 16 vCPUs (AMD EPYC).", "r²SCAN single point with independent-particle optics, 2 runs (14 atoms, 192 k-points): 14 s (1 k-point for the optics, 19 empty bands) and 7.5 min (44 empty bands) on 4 vCPUs (AMD EPYC).", "Together these used 67 vCPU-minutes."]}}